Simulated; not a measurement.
{"formula": "C5H6N2O5", "space_group": "P-1", "property": "effective masses", "method": {"name": "r²SCAN+rVV10 without spin–orbit coupling or phonons, as the bare bands' conductivity masses, averaged over each edge's carriers at 300 K", "program": "The DFT code and BoltzTraP2 26.3.1", "known_error": "We have no test on crystals of molecules or on bands as narrow as its electrons', whose masses depend strongly on the functional, and whose real carriers often hop as small polarons."}, "notes": ["A carrier's mass is the harmonic mean over directions.", "The distance to the next band is the least at one k-point, among the states within 0.1 eV of the edge.", "Coordinates of k are in the reciprocal axes of the conventional cell.", "The remaining notes are on the crystal's structure and ground state.", "In a crystal of molecules, the gap in r²SCAN+rVV10 was typically 35 to 45% narrower than by G₀W₀ in our tests."], "values": {"electron_mass_mₑ": 5.7, "electron_masses_by_direction_mₑ": {"at 13° from b": 3.4, "at 20° from the normal to the bc plane": 5.0, "at 2° from the normal to the ab plane": 38}, "electron_density_of_states_mass_mₑ": 6.0, "effective_density_of_conduction_states_at_300_K_per_cm3": 3.7e+20, "conduction_bottom_at": "zone-boundary point k = (0.5, 0.5, 0)", "distance_to_the_next_conduction_band_eV": 0.34, "hole_mass_mₑ": 2.5, "hole_masses_by_direction_mₑ": {"at 18° from [11−1]": 1.8, "at 8° from [101]": 2.5, "at 10° from [1−10]": 4.3}, "hole_density_of_states_mass_mₑ": 2.5, "effective_density_of_valence_states_at_300_K_per_cm3": 9.8e+19, "valence_top_at": "zone-boundary point k = (0, 0.5, 0)", "distance_to_the_next_valence_band_eV": 0.49}, "structure": {"cell": {"a": 5.796, "b": 6.561, "c": 9.29, "alpha": 76.93, "beta": 73.27, "gamma": 70.72}, "sites": [["C", "2i", 0.0089, 0.0154, 0.2362], ["C", "2i", 0.0433, 0.141, 0.0984], ["C", "2i", 0.1732, 0.71, 0.9502], ["C", "2i", 0.2166, 0.8441, 0.2968], ["C", "2i", 0.436, 0.8237, 0.7075], ["H", "2i", 0.0591, 0.4601, 0.753], ["H", "2i", 0.2058, 0.5277, 0.5843], ["H", "2i", 0.2282, 0.1283, 0.0251], ["H", "2i", 0.2435, 0.064, 0.5653], ["H", "2i", 0.4394, 0.4011, 0.1191], ["H", "2i", 0.4281, 0.2943, 0.7406], ["O", "2i", 0.1684, 0.588, 0.0746], ["O", "2i", 0.1685, 0.7353, 0.4205], ["O", "2i", 0.2227, 0.4629, 0.687], ["O", "2i", 0.3543, 0.2002, 0.3778], ["O", "2i", 0.4397, 0.8249, 0.2066], ["N", "2i", 0.2226, 0.9678, 0.6701], ["N", "2i", 0.4004, 0.7087, 0.8512]], "relaxed_in": "r²SCAN+rVV10", "starting_structure": "a measured one from the Crystallography Open Database"}, "ground_state": {"method": "r²SCAN+rVV10", "program": "dft", "energy_above_hull_meV_per_atom": 97, "magnetic_order": "none"}, "notes_on_the_results": {"notes": ["The remaining notes are on the crystal's structure and ground state.", "Its volume ends 8% smaller than in the measured structure from which it began. The calculation leaves out thermal and zero-point expansion."]}, "run_times": {"this_property": ["r²SCAN+rVV10 single point with band energies, 5 runs (36 atoms, 32 k-points): from 7 s (bands at 85 k-points) to 27 s (bands at 293 k-points) on 16 vCPUs, summing to 74 s.", "BoltzTraP2, band interpolation and Boltzmann transport (36 atoms, 4 bands, 370 irreducible k-points): 6 s on 4 vCPUs (AMD EPYC).", "Together these used 20 vCPU-minutes."]}}